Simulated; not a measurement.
{"step": "CH3C(CH2)CH3* → CH3C(CH)CH3* + H*", "face": "Mo(110)", "about": "Part of a network of reactions for the thermal atomic layer deposition of Mo on itself. The slab was cut from the crystal at rev-vdW-DF2's lattice (a = 3.149 Å), and is 6.7 Å thick, with its lowest 50% of atoms held. In rev-vdW-DF2's tests of this slab with Cl, CO and an adatom, a finer k-mesh than the energies' moved an energy of adsorption by up to 0.03 eV (1.5%), a wider cell (where the site was the same) by 0.02 eV (0.8%), and more held layers by 0.02 eV (0.9%), where the percentages are of those energies' mean size. ", "method": "Plane-wave PAW DFT in our DFT code. rev-vdW-DF2 made the structures and vibrations, from starts that learned potentials proposed, and r²SCAN+rVV10, optB88-vdW and RPBE are single points on those structures. optB88-vdW is close kin to rev-vdW-DF2, so their agreement shows little, and RPBE has no dispersion, so it binds large fragments too weakly. A star marks what is adsorbed. Each fragment is alone in its cell on a clean face, where a film that grows is crowded and rough. Energies are electronic, with no zero-point energy unless they say so. The slab is Mo64, with its lowest 32 atoms held, in a cell of 1.12 nm² by 25 Å, with a dipole correction. Its k-mesh is 2×2 shifted for structures and 3×3 for energies, which are extrapolated from a Gaussian smearing of 0.2 eV. Each energy had a search for lower electronic states. rev-vdW-DF2's also tested for a magnet, and the other methods have spin only where it found one. Wavenumbers are with the slab held still, so by the reduced mass the stretch of a bond to one of its atoms is too low, by up to about half where that atom is much the lighter. Reactants and products are each at their lowest found, and apart, from runs that aren't among those timed here. Free molecules and solids were relaxed in rev-vdW-DF2 too, in cells and meshes of their own, and each method has one cutoff for them and the slab. Atoms count as bonded within 1.22 times the sum of their covalent radii plus 0.1 Å, and hollows of different stacking aren't told apart.", "search": "The learned potential PET-MAD began 18 scans and 40 guesses with the bonds half made, and refined the lowest, which it also tried at 24 other places. Another learned potential climbed from 32 copies of the lowest tops. DFT tried 4 of the lowest paths, and a lower one may exist. Moves between sites and conformers are taken to be faster than the step. One calculator jumped between all these structures, which is the likely cause of any warning on its trajectory's energy.", "known_errors": ["Against 15 barriers of small molecules on Ru, Rh, Ir and NiAl, derived from measurements (three are those of functionals that match molecular beams, one of them RPBE), the mean absolute error was 0.41 eV (46% of the mean size) in rev-vdW-DF2, 0.50 (55%) in r²SCAN+rVV10, 0.35 (39%) in optB88-vdW and 0.16 (18%) in RPBE. On average rev-vdW-DF2 put the 7 from the gas 0.56 eV (77%) too low, the 5 splittings on the surface 0.29 eV (31%) too low and the 3 recombinations 0.28 eV (22%) too high. In rev-vdW-DF2, 29 differences between them of over 0.2 eV (0.87 on average) were 58% off, and 86% had the right sign. So rev-vdW-DF2 missed our pass mark (0.2 eV and 25%, with differences under 50% off and 85% right in sign). RPBE met it. Trends between faces are barely tested. No measured case had a halogen, a precursor or a large ligand, or was on Mo or a silicide.", "A random 162 steps were searched again on PET-MAD alone, about three times as hard and from another seed. In rev-vdW-DF2 its top was over 0.1 eV lower (about 14% of a typical barrier) in 24, and that much higher in 11. Only 10 of the lower ones were converged saddles that lead to the products, and those were at most 0.5 eV lower.", "As a test of the program alone, VASP made r²SCAN+rVV10 single points on the same structures for 1099 steps of smaller fragments without spin. Its barriers differed from our DFT code's by a mean 0.004 eV (0.6% of their mean size), and by at most 0.03."], "outcome": "The top is a saddle that was converged on DFT's forces, with a negative curvature along its mode. DFT relaxations from its two sides gave the structures before and after it. Those could stop at 0.05 eV/Å, so either may be a shelf and no true minimum.", "top_above_the_reactants_eV": {"rev-vdW-DF2": 0.51, "r²SCAN+rVV10": 0.54, "optB88-vdW": 0.54, "RPBE": 0.53, "range": "0.03 eV, 6% of their mean size (0.03 eV without RPBE)"}, "top_above_the_free_molecule_eV": {"rev-vdW-DF2": -1.09, "r²SCAN+rVV10": -1.27, "optB88-vdW": -0.97, "RPBE": 0.15, "range": "1.42 eV, 163% of their mean size (0.30 eV without RPBE)", "signs": "differ, but only by RPBE's"}, "reaction_energy_eV": {"rev-vdW-DF2": -0.4, "r²SCAN+rVV10": -0.45, "optB88-vdW": -0.37, "RPBE": -0.37, "range": "0.08 eV, 20% of their mean size (0.08 eV without RPBE)", "signs": "agree"}, "rates": {"about": "By transition-state theory, at kT/h over the highest in free energy of the top and the two sides, with no tunnelling, diffusion or count of equivalent paths. Where two fragments meet, a constant is per site, and is to be multiplied by both coverages. The adsorbate's atoms vibrate harmonically on a rigid slab, with imaginary modes and those under 50 cm⁻¹ raised to that, which understates the entropy of what is loosely bound.", "°C": [200, 300, 400], "forward": {"rev-vdW-DF2_zero_point_change_to_the_top_eV": -0.14, "rev-vdW-DF2_prefactor_over_the_top_at_300_°C_per_s": "9.4e+12", "log10_rate_constant_per_s": {"rev-vdW-DF2": [9.0, 9.8, 10.3], "r²SCAN+rVV10": [8.6, 9.4, 10.0], "optB88-vdW": [8.7, 9.5, 10.1], "RPBE": [8.8, 9.6, 10.2], "range": [0.4, 0.4, 0.3], "range_without_RPBE": [0.4, 0.4, 0.3]}}, "backward": {"rev-vdW-DF2_zero_point_change_to_the_top_eV": -0.02, "rev-vdW-DF2_prefactor_over_the_top_at_300_°C_per_s": "1.2e+13", "log10_rate_constant_per_s": {"rev-vdW-DF2": [3.6, 5.3, 6.5], "r²SCAN+rVV10": [2.7, 4.6, 5.9], "optB88-vdW": [3.5, 5.3, 6.5], "RPBE": [3.7, 5.4, 6.6], "range": [1.0, 0.8, 0.7], "range_without_RPBE": [0.9, 0.7, 0.6]}}, "from_the_gas": {"about": "Of an ideal gas that is trapped at every collision, and then either leaves or takes this step, on 15 sites a nm².", "collisions_per_site_and_s_at_10_Pa": [11000.0, 9800.0, 9000.0], "log10_chance_per_collision": {"rev-vdW-DF2": [0.0, 0.0, 0.0], "r²SCAN+rVV10": [0.0, 0.0, 0.0], "optB88-vdW": [0.0, 0.0, 0.0], "RPBE": [-4.7, -4.6, -4.5], "range": [4.7, 4.6, 4.5], "range_without_RPBE": [0.0, 0.0, 0.0]}}}, "in_rev-vdW-DF2": {"apart": {"CH3C(CH2)CH3*": "C to 3 Mo; H to 1 Mo; C to 1 Mo", "CH3C(CH)CH3*": "C to 3 Mo; H to 1 Mo (×2); C to 1 Mo", "H*": "H to 3 Mo"}, "along_the_path": {"before": {"eV_against_the_top_on_the_structures_mesh": -0.49, "parting_C1–H2_Å": 1.15, "bonded": "C to 3 Mo; H to 1 Mo; C to 1 Mo"}, "top": {"eV_against_the_top_on_the_structures_mesh": 0.0, "parting_C1–H2_Å": 1.64, "bonded": "C to 3 Mo; H to 1 Mo (×3); C to 1 Mo"}, "after": {"eV_against_the_top_on_the_structures_mesh": -0.9, "parting_C1–H2_Å": 3.12, "bonded": "C to 3 Mo; H to 3 Mo; H to 1 Mo (×2); C to 1 Mo"}}, "at_the_top": {"bonds_to_the_slab_Å": {"C1–Mo(s)": [2.21, 2.26, 2.28], "H2–Mo(s)": [1.79], "H3–Mo(s)": [2.03], "C4–Mo(s)": [2.34], "H7–Mo(s)": [2.15]}, "own_bonds_Å": {"C1–H3": 1.16, "C1–C4": 1.44, "C4–C5": 1.51, "C4–C9": 1.52}, "bader_charge_e": -0.87, "bader_charges_e": {"C1": -0.56, "C4": -0.13, "C5": -0.0, "C9": 0.02}, "work_function_eV": {"clean": 4.84, "with_it": 4.31}, "d_band_centre_of_the_bonded_atoms_when_clean_eV": -0.21, "largest_move_of_a_slab_atom_Å": 0.11, "wavenumbers_cm-1": "900i 83 120 156 216 223 236 303 345 401 425 492 538 784 888 917 957 995 1024 1113 1238 1289 1319 1349 1375 1418 1430 1467 1616 2348 2648 2871 2887 2967 3002 3008", "structure_Å": "C1 0.00 0.00 1.55; H2 -1.01 -1.27 1.77; H3 0.91 -0.60 1.96; C4 -0.17 1.22 2.31; C5 -1.55 1.60 2.79; H6 -1.65 2.68 2.98; H7 -2.38 1.25 2.12; H8 -1.79 1.06 3.73; C9 0.92 1.61 3.30; H10 0.73 1.13 4.28; H11 0.93 2.69 3.46; H12 1.92 1.30 2.96; Mo(s) -1.42 -0.82 0.08; Mo(s) 1.40 -0.87 0.01; Mo(s) 0.33 1.71 0.08; Mo(s) -2.42 1.80 0.05"}}, "notes": ["No barrier was sought between the gas and its adsorbed state."], "run_times": ["a search for a fragment's poses with the learned potential PET-MAD (76 atoms): 116 s on 16 vCPUs (AMD EPYC).", "a search for a step's saddles with the learned potential PET-MAD (76 atoms): 711 s on 16 vCPUs (AMD EPYC).", "rev-vdW-DF2 search for a saddle and its ends in our DFT code, with the learned potential PET-MAD choosing the steps, 2 runs (76 atoms): 508 to 1,044 s each on 16 vCPUs (AMD EPYC).", "rev-vdW-DF2 relaxation of a slab in our DFT code (64 atoms): 29 s on 16 vCPUs (AMD EPYC).", "rev-vdW-DF2 single point on a slab in our DFT code, with a search for lower electronic states, 3 runs (64 to 76 atoms): 20 to 331 s each on 16 vCPUs (AMD EPYC).", "r²SCAN+rVV10 single point on a slab in our DFT code, with a search for lower electronic states, 2 runs (64 to 76 atoms): 166 to 182 s each on 16 vCPUs (AMD EPYC).", "optB88-vdW single point on a slab in our DFT code, with a search for lower electronic states, 2 runs (64 to 76 atoms): 41 to 74 s each on 16 vCPUs (AMD EPYC).", "RPBE single point on a slab in our DFT code, with a search for lower electronic states, 2 runs (64 to 76 atoms): 45 to 68 s each on 16 vCPUs (AMD EPYC).", "searches for saddles and their ends with a learned potential, and not DFT (76 atoms): 5 s on one shared H100.", "rev-vdW-DF2 force constants of an adsorbate by finite differences in our DFT code, 2 runs (76 atoms): 633 to 818 s each on 16 vCPUs (AMD EPYC)."]}